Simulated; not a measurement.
{"material": "amorphous Al₀.₇Zn₀.₃O₁.₃₅ on 4H-SiC", "family": "amorphous insulators on GaN and silicon carbide", "design": {"channel": "4H-SiC", "host": "Al", "guest": "Zn", "share": 0.3, "nitrogen": 0}, "what": "band alignment of amorphous Al₀.₇Zn₀.₃O₁.₃₅ on 4H-SiC(0001)", "method": "The line-up is the mean of 10 stacks in r²SCAN, and the insulator's edges are the median of 6 vibrating cells in dielectric-dependent PBE0. All were quenched with the learned potential PET-MAD. The channel's edges are HSE06's, with spin–orbit coupling. The code is our DFT code, but for the channel's lattice and spin–orbit shift and the permittivity, which are VASP's. The interfaces are abrupt, with no interlayer. A stack has a gap if r²SCAN gives it over 0.3 eV at its one k-point. The others are averaged in, and the barriers are unsound if they are the majority. VASP is version 6.6.1, in our patched build r9 for the channel, and our patched build r10 for the permittivity. Stacks and cells of the glass are tested by their structures, with limits of our own, and those that fail are left out of the means. A stack fails if no chain of bonds leads through its insulator, if it holds a molecule of N₂, or if it partly crystallised. A cell of the glass fails for either of the last two reasons, and also counts as partly crystallised if neighbouring cations' bond-order vectors q₆ overlap by over 0.5 on average. One with a bond between two anions is also run in r²SCAN on 2×2×2 k-points, and fails unless it has a gap of at least 0.5 eV there. Any that fail several tests are counted under only one. The method's own check against measurements was made without these tests. PET-MAD gives forces in two ways, as the gradient of its energy and by a quicker direct prediction, which needn't agree with it. The glass alone was quenched with the gradient. The stacks, and the glasses in the method's own check against measurements, were quenched with the direct forces. On average, the middles of the stacks' films are 88% as dense as the glass. The optical permittivity is from r²SCAN in VASP.", "check_against_measurements": {"summary": "Barriers for holes were compared with 18 photoemission values from three groups, mostly of simple oxides on GaN. A change of insulator within one group's values was 0.63 eV off, against 1.03 eV for predicting no change, but among the metal oxides alone it was hardly better than predicting no change. Barriers for electrons failed the same check (1.6 eV off, no better than no change), and oxynitrides, the interface's own dipole and the other properties are unchecked.", "properties": {"barrier for holes": {"bar": "missed, with an error in a change of 0.63 eV, where 0.5 was allowed and predicting no change gives 1.03", "least_change_taken_as_resolved": "0.65 eV"}}, "failed": {"barrier for electrons": "an error in a change of 1.63 eV, against a bar of 0.50 and 1.60 for predicting no change"}}, "known_limit": "Against 12 measured cases on GaN and SiC, ten of this method's conduction edges were within about 0.8 eV, as often high as low. MgO's was about 3 eV too low, and that of an oxide of Al and Ti 1.5 eV too high. So a change in the barrier for electrons between insulators was no better than predicting none.", "caveats": ["By our own rule, a cell is partly crystallised if its cations' strongest Bragg peak is over half a perfect crystal's. Glassy ones have 0.15 to 0.4 of it, and some lie between.", "The hybrid's gaps of these glasses can miss those of real films by about 2 eV either way. Silica's is 9.9 eV against a measured 8.9 (Afanas'ev and Stesmans, 2000), and MgO's barriers on GaN are 2.3 eV for holes and 0.1 for electrons, against a measured 1.2 and 2.8 (Supardan and colleagues, 2019)."], "against_photoemission": "This very pair wasn't compared. In the check's Al₂O₃ on 4H-SiC, the insulator's conduction edge over the channel's valence edge is 0.82 eV below one group's measured value, and the barrier for holes is 0.71 eV above one group's measured value. This design may miss by another amount.", "percent_of_stacks_with_a_gap": 100.0, "channel_gap_ev": 3.137, "values": {"electron_barrier_ev": -0.015, "hole_barrier_ev": 2.821, "insulator_gap_ev": 5.944, "density_g_cm3": 3.555, "optical_permittivity": 2.878}, "standard_errors_of_sampling": {"electron_barrier_ev": 0.173, "hole_barrier_ev": 0.175, "insulator_gap_ev": 0.072, "density_g_cm3": 0.04, "optical_permittivity": 0.02}, "tests_of_the_structures": {"stacks": {"calculated": 10, "passed": 10}, "cells_of_the_glass": {"calculated": 6, "passed": 6}}, "definitions": "The barrier for holes is the channel's valence edge less the insulator's, and that for electrons is the insulator's conduction edge less the channel's. By our own rule, the glass's valence edge passes over one filled level for every 20 anions, which in oxides usually puts it 0.2 to 0.7 eV under the highest, and with nitrogen can put it further. Its conduction edge passes over up to as many empty levels that are spread over fewer than ten atoms.", "run_times": ["r²SCAN and HSE06 on the channel's crystal in our DFT code (8 atoms): 8 s on 16 vCPUs (Intel Xeon).", "melt and quench of the insulator on the channel with PET-MAD, 10 runs (300 atoms): 1,037 to 1,788 s each on 16 vCPUs (AMD EPYC, Intel Xeon).", "r²SCAN relaxation of the stack in our DFT code, 10 runs (396 atoms): 313 to 825 s each on 16 vCPUs (Intel Xeon).", "melt, quench and vibrations of the glass with PET-MAD, on its energy's gradient, 6 runs (127 atoms): 3,914 to 4,303 s each on 4 vCPUs (AMD EPYC).", "r²SCAN relaxation of the glass in our DFT code, 6 runs (127 atoms): 109 to 263 s each on 16 vCPUs (AMD EPYC, Intel Xeon).", "levels of the glass in our DFT code, once with HSE06 and twice with dielectric-dependent PBE0, 6 runs (127 atoms): 219 to 488 s each on 16 vCPUs (AMD EPYC, Intel Xeon)."]}